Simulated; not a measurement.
{"formula": "AgFe2GaTe4", "space_group": "I-42m", "property": "magnetic ground state among collinear orders", "method": {"name": "r²SCAN+rVV10", "program": "dft", "known_error": "On insulators without a U in our tests, it told rightly whether a magnet has a net moment or is an antiferromagnet in 124 of 135, missed measured ordered moments by 0.4 μB on average, and gave an order to 9 of 22 that really have none. Its competing phases and elements may have used one too. Put on one zero, their energies agreed within 0.13 meV per atom in nine of ten, but about one magnetic run in fifty ended in another state."}, "notes": ["The moments are spins alone, and a site's is that within a sphere whose radius is about 0.4 of its atom's shortest bond.", "The values with spin–orbit coupling rest on a further run, with no atom moved and the spins started along c. All the others leave it out.", "r²SCAN's large moments can open a gap in a chalcogenide or pnictide of Fe, Co or Ni that is really a metal, as FeSe is, though a real gap may also be over twice as wide."], "caution": "Some of these results are doubtful; see the notes after them.", "values": {"magnetic_order": "antiferromagnetic", "kind_of_order_is_decided_in_this_method": true, "net_moment_μB_per_formula_unit": 0.0, "site_moments_μB": {"Fe": [3.26, -3.26]}, "with_spin_orbit": {"sizes_of_spin_moments_μB": {"Fe": 3.26}}, "without_it_on_the_same_k_points": {"sizes_of_spin_moments_μB": {"Fe": 3.26}}, "list_of_orders": [{"order": "spins opposed in half of the Fe–Fe pairs at 4.45 Å and all at 5.90 Å", "energy_meV_per_magnetic_atom": -175}, {"order": "the ground state's order (spins opposed in all of the Fe–Fe pairs at 4.45 Å and all at 5.90 Å)", "energy_meV_per_magnetic_atom": -156}, {"order": "spins opposed in all of the Fe–Fe pairs at 4.45 Å and none at 5.90 Å", "energy_meV_per_magnetic_atom": -145}, {"order": "spins opposed in half of the Fe–Fe pairs at 4.45 Å and half at 5.90 Å", "energy_meV_per_magnetic_atom": -92}, {"order": "parallel spins", "energy_meV_per_magnetic_atom": 0}]}, "structure": {"cell": {"a": 6.135, "c": 12.218}, "sites": [["Ag", "2a", 0, 0, 0], ["Fe", "4d", 0, 0.5, 0.25], ["Ga", "2b", 0, 0, 0.5], ["Te", "8i", 0.2411, 0.2411, 0.3698]], "relaxed_in": "r²SCAN+rVV10", "starting_structure": "a calculated one from the Materials Project"}, "ground_state": {"method": "r²SCAN+rVV10", "program": "dft", "energy_above_hull_meV_per_atom": 83}, "notes_on_the_results": {"notes": ["By their coarse meshes of k-points, the list's energies can be several meV off.", "Spins are opposed in all of the Fe–Fe pairs at 4.34 Å and in all at 6.11 Å. The spins form alternating (101) layers, 2.7 Å apart.", "This is the lowest state found from eight collinear starts. The list's distances and energies, per Fe, are from rougher runs with fewer k-points, on the structure to which parallel spins first relaxed. With the two compared states relaxed and with the full k-points, this state lies 155 meV per Fe below parallel spins. The order that is lowest in the list ends 79 meV per Fe above this one. The list leaves out further states, from −90 up. In the list, the state at 0 is a metal.", "Parallel spins gain 10.0 meV per Fe by a distortion that changes the crystal's symmetry, to which an opposed order led, and the comparison allows for that."]}}